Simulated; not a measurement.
{"film": "amorphous In–Zn oxide (In:Zn = 5:1)", "defect": "one or two trapped holes", "series": "Trapped holes in amorphous In–Zn oxide (In:Zn = 5:1), from site to site", "method": "Plane-wave PAW DFT in our DFT code, at the one k-point (¼, ¼, ¼) and at the film's own fixed lattice. r²SCAN found the structures, with the middle of a smooth cutoff at 330 eV in the searches and then at 540 eV. HSE06, DD-PBE0 and HISS are single points at those structures, at 510 eV. DD-PBE0 has 1/ε∞ = 0.244 of exact exchange, by the film's calculated ε∞, and HISS is a double range-separated hybrid. An even number of electrons was relaxed without spin, and then tested for a lower magnetic state in r²SCAN, but not in the hybrids. \"HSE06, relaxed\" is no single point, but has each structure converged again in HSE06. At each charge DFT relaxed starting structures about the site. Where a first round of those gave a form of the wanted sort, with an even number of electrons, a learned potential proposed more. The lowest form of that sort was taken, which needn't be the lowest in the cell. Where hops were searched, it then settled, step by step, into any lower minimum that it reaches with its charge kept, either over less than 0.2 eV or, if that minimum is no hop away, by a way no higher than its lowest hop. The film wasn't annealed about it. No atom comes or goes, and charge 0 is the perfect film. At +2 two O are bonded, as a peroxide. The first starts lay within about 3.5 Å of the chosen O, and were followed wherever they relaxed to. At +1 one hole is trapped, within 4.2 Å of the chosen O, and may lie on other atoms. A single hole counts as trapped if two atoms have at least 0.45 of its spin in r²SCAN, by Hirshfeld's moments. r²SCAN tends to spread a hole, and to distort the film too little about it. It may find none where a hybrid would, and the hybrids' single points may bind one too weakly. That, or a missed form, would make the correlation energy U too low. So a hole was also relaxed in HSE06 directly, with the metals pushed back from one O near the defect, and the spin set there. It began from r²SCAN's lowest minimum, or from the form with no hole, and r²SCAN's starts may include its result. In \"HSE06, relaxed\", levels and comparisons between sites take the lower of the two forms, unless that hole went over 4.2 Å away. Where it's over 0.1 eV the lower, those comparisons leave out the other methods' values that involve this charge, as a film's means always do. They leave out those values in every method where HSE06's hole didn't stay at the defect, and r²SCAN's lies over 0.2 eV above one that spread or went elsewhere. A formation energy has the Fermi level at the same method's conduction edge and has Kumagai and Oba's correction for a charge's images. A level (q/q′) is the Fermi level at which those charges' lowest forms tie. Unless they say otherwise, levels are counted from the same method's conduction edge in the perfect cell, with its atoms at rest, so a positive one is in the band. The valence edge is that cell's highest filled level, and a level under it means that the holes would rather be in the band. Two charges' forms may lie at different places, and what is calculated from both then includes the energy of that move. The edges are from a 2×2×2 mesh through Γ. Electrons that spread over more than a quarter of the atoms are the band's, and give no value. Atoms' charges and spins, lengths and harmonic wavenumbers are r²SCAN's, the last with all but the defect's own atoms held. A free energy adds the ideal gases, those atoms' modes and an O₂'s spin states, less the chosen O's three modes for each O of the film that those atoms include or replace, and no other change in the film's vibrations or edges. To see whether the glass itself had relaxed, each of r²SCAN's forms was undone and relaxed, which can miss a gain. A form one hop away wasn't, and may include one. It's the end of a hop that was recorded, and others may end lower. In, Ga and Zn count as bonded to O, F or N within 2.65, 2.35 and 2.5 Å, and to Cl within 0.35 more. Two anions are bonded within 2.1 Å, or 2.3 with Cl. A metal's count of O leaves out an added O₂. Its bond to O is broken or made if it passes that length by 0.15 Å on both sides. Coordinates are in Å from the middle of the defect's anions, or from the O that has most of a lone hole, as are a form's distances to the chosen site and to other forms. The film's change leaves out any atom that is added or taken out, with its bonds.", "film's_making": "The film is modelled by 7 cubic, periodic and stoichiometric cells of 174 atoms, with no surface and no hydrogen of their own. A learned potential cooled each from a melt, at 30 K/ps from 1,900 to 700 K, at no pressure. Most compositions were cooled more slowly, but those like this one then tend to crystallise. 1 more of this film's cells was dropped for beginning to crystallise. r²SCAN relaxed the cells to zero pressure, though a cube keeps a shear stress of about 1 GPa, and aged them: it put a vacancy (neutral, and +2) or a proton at each O, or a hydride beside each metal atom, relaxed, undid that and relaxed again, and kept any form that was over 0.04 eV lower with no O–O or metal–metal bond. A wider search can still find lower ones. A sputtered or ALD film isn't made so, and its structure may differ.", "known_errors": "At 30 sites of ten such defects in three compositions, r²SCAN's search was repeated with up to twice the starts and other random shakes. Of their 55 forms, 51 kept their energy within 0.05 eV. The other four differed by 0.3 to 0.5 eV (20 to 35% of r²SCAN's mean gap), two each way, so a search can miss a lower form. In cells four times as large, relaxed again in r²SCAN at the lower cutoff and with no new search, 55 formation energies moved by 0.13 eV, and 39 levels by 0.12 (root mean squares; both about 9% of that gap). Those of charged added O, of two holes and of two trapped electrons moved by up to 0.5. One lone hole spread further there. At the same structures, 16 r²SCAN levels differed in VASP by 0.04 eV, and 47 formation energies by 0.08 (root mean squares; 3 and 6% of that gap). From each method's conduction edge, 27 two-electron levels of added O, and of N, F or Cl in an O's place, lay on average 0.60 eV higher in r²SCAN than in the RPA with G₀W₀'s edge, and 0.42 higher in HSE06 (20 and 14% of G₀W₀'s gap). DD-PBE0's and HISS's differed from the RPA's by 2 and 4% of it (root mean squares).", "lab_check": "No energy or level of this defect in an amorphous film was compared with a measurement, so those and their trends with composition are unchecked. We found no sound measured energy of a peroxide of In, Ga or Zn. In crystals, the enthalpies of making Li₂O₂, SrO₂ and BaO₂ from their metals' oxides and O₂ were compared with measured ones, at 298 K and with r²SCAN's harmonic modes. HSE06's were too high by 0.29 eV for each added O (a root mean square; 49% of their size), which misses our bar of 0.2 eV, DD-PBE0's by 49%, HISS's by 41% and r²SCAN's by 27%. HSE06's changes between metals were off by 17% of the measured changes, within our bar of 50%. In crystalline β-Ga₂O₃ a spin resonance is put down to a hole that traps itself on one O, though that is disputed. r²SCAN's search found none there, which is a miss. HSE06's direct relaxation was added after that, and so doesn't count, but traps one, with its level 0.14 eV (3% of the gap) over the valence edge. HSE06's gap of amorphous InGaZnO₄ is 21% under measured ones, and DD-PBE0's and HISS's are 8 to 9% over.", "cell": {"atoms": "In60 Zn12 O102", "side_Å": 13.31, "film's_density_g/cm³": 6.63}, "site": "cell 2, site 102, an O that was chosen for having the largest share of its cell's highest filled level in r²SCAN", "that_O_in_the_perfect_film": {"its_metals_(and_how_many_O_each_has)": "Zn at 1.87 Å (4 O), Zn at 1.88 Å (4 O), In at 2.07 Å (5 O)", "Bader_charge_e": -1.27, "electron's_potential_energy_over_the_mean_at_O_eV": 0.55, "atoms_within_3.5_Å_of_it_xyz": "O 0.00 0.00 0.00; Zn -0.14 0.68 1.73; Zn 1.75 0.11 -0.66; In -1.38 -1.22 -0.95; O -0.08 -1.19 -2.56; O -1.95 -1.98 0.88; O 2.56 1.84 -0.71; O 3.14 -0.39 0.90; O 1.56 1.73 2.32; O 0.28 -0.37 3.31; In 1.34 -2.56 -1.85; O -0.07 3.49 0.02"}, "cell's_gap_eV": {"r²SCAN": 0.89, "HSE06": 1.91, "DD-PBE0": 2.54, "HISS": 2.81, "HSE06, relaxed": 1.98}, "calculated_static_permittivity_in_the_correction": 15.4, "charges": [{"charge": "+2", "starting_structures": "45, of which 1 shared their charge with a band, or had no bond to hold it", "it_is": "a peroxide ion", "bonds": ["O–O at 1.494 Å"], "its_anions": [{"atom": "O", "its_metals_(and_how_many_O_each_has)": "In at 2.14 Å (6 O), In at 2.22 Å (5 O)", "Bader_charge_e": -0.68}, {"atom": "O", "its_metals_(and_how_many_O_each_has)": "In at 2.13 Å (6 O), In at 2.25 Å (5 O), In at 2.58 Å (6 O)", "Bader_charge_e": -0.74}], "from_the_chosen_site_Å": 4.71, "film's_change": {"furthest_move": "Zn by 0.83 Å", "move_over_0.5_Å": "1 Zn and 4 O", "bonds_broken": "1 In–O and 1 Zn–O", "bonds_made": "2 In–O and 1 Zn–O"}, "atoms_within_3.5_Å_xyz": "O -0.44 0.08 -0.60; O 0.44 -0.08 0.60; In 1.30 0.57 -1.75; In -0.58 1.32 1.85; In -2.41 -0.91 -0.40; O -2.40 0.14 1.50; In 0.67 -1.58 2.26; O 2.16 -1.38 -1.59; O -0.27 3.10 0.95; O -1.58 -2.49 -1.46; O 0.27 2.44 -2.21; O 3.08 1.33 -0.66; O 2.76 -1.08 1.70; O 0.09 0.00 3.50", "its_own_atoms'_wavenumbers_cm⁻¹": [875, 496, 411, 292, 222, 173], "formation_energy_eV": {"r²SCAN": 1.98, "HSE06": 2.21, "DD-PBE0": 2.77, "HISS": 3.06, "HSE06, relaxed": 2.31}, "of_which_the_images'_correction_in_r²SCAN_eV": 0.34}, {"charge": "+1", "starting_structures": "11, of which 3 spread the hole over many atoms", "atoms_with_at_least_0.1_of_the_hole's_spin": [{"atom": "O", "its_metals_(and_how_many_O_each_has)": "Zn at 1.94 Å (4 O), In at 2.15 Å (5 O), In at 2.17 Å (6 O)", "Bader_charge_e": -0.98, "spin": 0.51}, {"atom": "O", "its_metals_(and_how_many_O_each_has)": "Zn at 2.04 Å (4 O), In at 2.21 Å (5 O), In at 2.31 Å (6 O), In at 2.38 Å (6 O)", "Bader_charge_e": -1.19, "spin": 0.2, "from_the_first_Å": 2.58}, {"atom": "O", "its_metals_(and_how_many_O_each_has)": "In at 2.09 Å (5 O), In at 2.10 Å (6 O), In at 2.12 Å (5 O)", "Bader_charge_e": -1.17, "spin": 0.14, "from_the_first_Å": 2.65}], "from_the_chosen_site_Å": 3.03, "film's_change": {"furthest_move": "O by 0.65 Å", "move_over_0.5_Å": "1 O", "bonds_made": "1 In–O"}, "atoms_within_3.5_Å_xyz": "O 0.00 0.00 0.00; Zn -0.50 1.34 -1.31; In -1.55 -1.01 1.09; In 2.15 0.25 0.05; O 1.15 2.25 -0.52; O -0.62 -2.58 0.07; O 1.81 -0.02 2.19; O -0.36 0.73 -3.05; O -1.69 2.69 -0.47; O -1.40 -0.02 2.98; O -3.26 -0.05 0.48; O -2.25 -1.30 -2.04; O 2.82 0.24 -2.04", "formation_energy_eV": {"r²SCAN": 0.92, "HSE06": 1.33, "DD-PBE0": 1.61, "HISS": 1.82, "HSE06, relaxed": 1.34}, "of_which_the_images'_correction_in_r²SCAN_eV": 0.08, "the_hole_as_it_relaxed_in_HSE06_directly,_with_that_method's_lengths_and_spins": {"atoms_with_at_least_0.1_of_the_hole's_spin": [{"atom": "O", "its_metals_(and_how_many_O_each_has)": "Zn at 2.02 Å (4 O), In at 2.19 Å (5 O), In at 2.21 Å (6 O)", "spin": 0.76}, {"atom": "O", "its_metals_(and_how_many_O_each_has)": "Zn at 2.03 Å (4 O), In at 2.19 Å (5 O), In at 2.28 Å (6 O), In at 2.40 Å (6 O)", "spin": 0.11, "from_the_first_Å": 2.61}], "from_the_chosen_site_Å": 3.03, "from_the_other_charges'_forms_Å": {"+2": 1.8}, "film's_change": {"furthest_move": "O by 0.66 Å", "move_over_0.5_Å": "2 O", "bonds_made": "1 In–O"}, "formation_energy_eV": {"HSE06, relaxed": 1.34}}}], "between_the_charges'_forms_in_r²SCAN_Å": {"+2 and +1": 1.8}, "levels_from_the_conduction_edge_eV": {"(+2/0)": {"r²SCAN": -0.99, "HSE06": -1.1, "DD-PBE0": -1.39, "HISS": -1.53, "HSE06, relaxed": -1.16}, "(+2/+1)": {"r²SCAN": -1.06, "HSE06": -0.88, "DD-PBE0": -1.16, "HISS": -1.24, "HSE06, relaxed": -0.97}, "(+1/0)": {"r²SCAN": -0.92, "HSE06": -1.33, "DD-PBE0": -1.61, "HISS": -1.82, "HSE06, relaxed": -1.34}}, "those_levels_over_the_valence_edge_eV": {"(+2/0)": {"r²SCAN": -0.1, "HSE06": 0.81, "DD-PBE0": 1.15, "HISS": 1.28, "HSE06, relaxed": 0.83}, "(+2/+1)": {"r²SCAN": -0.17, "HSE06": 1.03, "DD-PBE0": 1.38, "HISS": 1.57, "HSE06, relaxed": 1.01}, "(+1/0)": {"r²SCAN": -0.03, "HSE06": 0.59, "DD-PBE0": 0.93, "HISS": 0.99, "HSE06, relaxed": 0.65}}, "correlation_energy_U,_the_second_electron's_level_less_the_first's_eV": {"r²SCAN": 0.14, "HSE06": -0.44, "DD-PBE0": -0.45, "HISS": -0.58, "HSE06, relaxed": -0.37}, "notes": ["In r²SCAN the level (+2/0) is under the valence edge, so that charge's holes would rather be in the band.", "In r²SCAN the level (+2/+1) is under the valence edge, so that charge's holes would rather be in the band.", "In r²SCAN the level (+1/0) is under the valence edge, so that charge's holes would rather be in the band."], "note_on_the_runs": "A run of rough relaxations has up to four, with the time of all and the steps of the longest.", "run_times": ["rough r²SCAN relaxations of a search, in our DFT code, 31 runs (174 atoms): 150 to 2,222 s each on 4 vCPUs (AMD EPYC, Intel Xeon).", "relaxations with a learned potential, and not DFT (174 atoms): 7 s on one shared H100.", "r²SCAN relaxation and single point, in our DFT code, 5 runs (174 atoms): 211 to 471 s each on 8 vCPUs (AMD EPYC, AMD EPYC 9755, Intel Xeon).", "single points in HSE06, DD-PBE0, HISS, with the search for lower states, in our DFT code, 2 runs (174 atoms): 62 to 122 s each on one H100.", "HSE06 relaxation and single point, in our DFT code, 3 runs (174 atoms): 31 to 52 s each on one H100.", "r²SCAN force constants by finite differences, in our DFT code, 2 runs (174 atoms): 521 to 1,065 s each on 8 vCPUs (AMD EPYC 9755, Intel Xeon).", "rough r²SCAN relaxations of a search, in our DFT code (174 atoms): 39 s on 8 vCPUs (AMD EPYC).", "single points in HSE06, DD-PBE0, HISS, with the search for lower states, in our DFT code (174 atoms): 1,539 s on 16 vCPUs (Intel Xeon).", "HSE06 relaxation and single point, in our DFT code (174 atoms): 1,966 s on 16 vCPUs (Intel Xeon).", "single points in r²SCAN, HSE06, DD-PBE0, HISS, with the search for lower states, in our DFT code (174 atoms): 3,506 s on 32 vCPUs (AMD EPYC).", "single points in HSE06, with the search for lower states, in our DFT code (174 atoms): 49 s on one H100."]}